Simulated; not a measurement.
{"formula": "Ba8Ca2Mg", "space_group": "C2/m", "property": "surface energy and work function", "of": {"face": "(0 1 0)", "termination": "Ba8Ca2Mg, with Ba8Ca2Mg at 3.43 Å beneath it as cut"}, "method": {"name": "r²SCAN on a slab", "program": "dft", "known_error": "In our r²SCAN tests on four faces of Fe and Ni, work functions were 0.25 to 1.0 eV too low, and Fe's mean surface energy matched measurement; other magnets' are untested."}, "notes": ["The slab was started in the crystal's magnetic order, and no other was tried at the face.", "The surface stress is rough: in our test on one face of a metal, it went from 0.8 to 1.9 N/m with the mesh and the thickness.", "The cut breaks 9.8 Ba–Ba (4.25 to 4.66 Å), 6.5 Ba–Ca (4.11 to 4.46 Å) and 2.2 Ba–Mg (4.02 Å) bonds per nm², for the two new faces together.", "The slab is bare and stoichiometric. A learned potential (PET-OMat) chose its cut and starting positions, from which r²SCAN relaxed it. A reconstruction may have been missed, and no other thickness was tried."], "caution": "Some of these results are doubtful; see the notes after them.", "structure": {"cell": {"a": 23.314, "b": 6.865, "c": 7.872, "beta": 87.55}, "sites": [["Ba", "4i", 0.0819, 0, 0.3982], ["Ba", "4i", 0.1605, 0, 0.8952], ["Ba", "4i", 0.2622, 0, 0.3373], ["Ba", "4i", 0.4597, 0, 0.2421], ["Ca", "4i", 0.3475, 0, 0.8061], ["Mg", "2a", 0, 0, 0]], "relaxed_in": "r²SCAN", "starting_structure": "a calculated one from the Alexandria database", "slab": {"atoms": 44, "thickness_A": 13.7, "surface_cell": {"a": 7.87, "b": 23.31, "gamma": 87.6}}}, "values": {"surface_energy_J_per_m2": 0.34, "work_function_eV": 2.51, "tensile_surface_stress_averaged_over_directions_N_per_m": 0.1, "outer_atoms_move_out_from_slab_middle_A": {"Ba": {"least": -0.38, "greatest": 0.22}, "Ca": -0.18, "Mg": -0.35}}, "ground_state": {"method": "r²SCAN", "program": "dft", "energy_above_hull_meV_per_atom": 31, "magnetic_order": "ferromagnetic", "kind_of_order_is_decided_in_this_method": false}, "notes_on_the_results": {"notes": ["The atoms of so soft a crystal can stay where the learned potential left them, with forces under the limit, so the outer atoms' moves are unsure.", "The final run, on a finer mesh than the relaxation's, leaves forces of up to 0.13 eV/Å, so the moves are rough.", "The remaining notes are on the crystal's structure and ground state.", "The crystal's relaxation moved far from the starting structure.", "Another structure of this formula, one from Alexandria in space group C2/m too but with its atoms arranged differently, lies 8 meV per atom below the crystal.", "The magnetic order is undecided, since a rougher run with opposed spins, which are slight within the atomic spheres, ended near or below parallel spins and wasn't followed up. DFT often gives a metal weak moments that the real one lacks, so this one's may not be real."]}, "run_times": {"this_property": ["The learned potential PET-OMat, first guess at the structure, which DFT may not use (11 atoms): 9 s on 4 vCPUs (AMD EPYC).", "The learned potential PET-OMat, screening and relaxations of candidate slabs, 3 runs (at most 96 atoms): from 73 s (1 face) to 6.9 min (19 faces) on 16 vCPUs (AMD EPYC), summing to 9.8 min.", "r²SCAN relaxation in a fixed cell, 4 runs (44 atoms, spin-polarised, cell with vacuum): from 10 min (10 k-points, 5 steps) to 50 min (9 k-points, 13 steps) on 16 vCPUs (Intel Xeon), summing to 1.8 h.", "r²SCAN single point, 7 runs (spin-polarised): from 7.0 min (11 atoms, 399 k-points) to 22 min (44 atoms, 24 k-points, cell with vacuum) on 16 vCPUs (Intel Xeon), summing to 92 min.", "Together these used 56 vCPU-hours.", "These runs were for 3 cuts of its faces together."]}}